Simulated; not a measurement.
{"formula": "SnO2", "space_group": "P4_2/mnm", "property": "thermal expansion", "method": {"name": "the quasi-harmonic approximation to first order (Grüneisen's relation), by finite displacements in r²SCAN", "program": "The DFT code for the forces and stresses, with our own scripts for the phonons and their sums", "known_error": "In our test of r²SCAN on 31 insulators without moments, mostly simple and all bonded in three dimensions, the mean coefficient near 300 K was typically 9% from the measured one, and nine in ten were within 20%, while the seven whose axes were compared, all uniaxial, were typically 1 × 10⁻⁶/K off along an axis and 4 at worst, which a crystal that expands more may exceed."}, "notes": ["The phonons are frozen waves at 6 special wavevectors, in supercells of up to 36 atoms, with the crystal pulled and pushed by up to 0.8%.", "The modes and the stiffness are kept as at 0 K, so above 300 K a real crystal's coefficient usually rises further than these do.", "The full quasi-harmonic approximation, which lets the crystal soften as it swells, tends to overshoot in insulators. Here it takes each frequency as a straight line in the strain, which raised its value by 1 to 8% in our test on seven cubic crystals.", "Left out are defects, melting and other changes of phase, and any anharmonicity beyond the modes' shift with strain.", "A mean coefficient is over the directions, and at one temperature unless a range is named. The bulk moduli are Reuss's bound. Those at 0 and 300 K are the static lattice's at those temperatures' volumes, so they have only the softening that comes from swelling. The modes are grouped by frequency, and their Grüneisen parameters are weighted by heat capacity. Those, the thermal pressures and any compliances are at the volume of 0 K with zero-point motion, and the mean coefficient is the thermal pressure over three times the modulus there.", "The values leave out spin–orbit coupling.", "The remaining notes are on the crystal's structure and ground state.", "The gap of an oxide of Zn, Cd, In or tetravalent Sn in r²SCAN is often half the real one."], "values": {"mean_linear_expansion_at_300_K_1e-6_per_K": 3.5, "expansion_by_axis_at_300_K_1e-6_per_K": {"a": 3.2, "b": 3.2, "c": 3.9}, "thermal_pressure_by_axis_at_300_K_MPa_per_K": {"a": 1.9, "b": 1.9, "c": 2.6}, "compliances_at_0_K_per_TPa": {"S11 + S12": 3.18, "S13": -1.1, "S33": 3.09}, "mean_linear_expansion_by_temperature_1e-6_per_K": {"100 K": 0.7, "200 K": 2.2, "300 K": 3.5, "400 K": 4.2, "500 K": 4.6, "700 K": 5.0, "1000 K": 5.3, "1300 K": 5.4}, "mean_linear_expansion_from_300_to_1000_K_1e-6_per_K": 4.8, "fully_quasi_harmonic_expansion_at_300_K_1e-6_per_K": 3.5, "mean_gruneisen_parameter_at_300_K": 0.81, "mean_frequency_by_third_of_the_modes_cm-1": {"lowest": 167, "middle": 357, "highest": 623}, "gruneisen_parameter_by_third_of_the_modes": {"lowest": 0.5, "middle": 0.7, "highest": 1.6}, "part_of_mean_expansion_by_third_of_the_modes_1e-6_per_K": {"lowest": 0.8, "middle": 1.1, "highest": 1.6}, "thermal_pressure_at_300_K_MPa_per_K": 2.1, "zero_point_swelling_percent_of_volume": 0.6, "volume_at_300_K_Å3_per_atom": 12.18, "density_at_300_K_g_per_cm3": 6.85, "static_bulk_modulus_GPa": 203, "bulk_modulus_at_0_K_GPa": 198, "bulk_modulus_at_300_K_GPa": 197, "heat_capacity_at_constant_pressure_at_300_K_J_per_K_mol_atoms": 18.6, "specific_heat_at_300_K_J_per_g_K": 0.37}, "measured": ["The measured bulk modulus is 203 GPa, at a pressure of 0.1 GPa (quoted by Casali et al., Journal of Physics: Condensed Matter, 2013).", "Measured: Grüneisen parameter 0.892 (rutile, 298 K, thermodynamic, from measured expansion, bulk modulus and heat capacity).", "Measured: Grüneisen parameter 0.88.", "Measured: bulk modulus 203 GPa (polycrystal, 293 K, adiabatic).", "Measured: bulk modulus 212.3 GPa (single crystal, 298 K, ultrasonic pulse superposition).", "Measured: bulk modulus 212.31 GPa (rutile, 298 K, adiabatic, Hill average from single-crystal constants, ultrasonic pulse).", "Measured: density 7 g/cm³ (288 to 298 K).", "Measured: density 6.85 g/cm³ (rutile).", "Measured: heat capacity 52.59 J/(mol K) (cassiterite, 298 K).", "Measured: heat capacity 52.6 J/(mol K) (cassiterite, 298.15 K).", "Measured: linear thermal expansion coefficient 4 10⁻⁶/K (tetragonal).", "Measured: linear thermal expansion coefficient 3.3 10⁻⁶/K (rutile, in the basal plane, 298 K).", "Measured: linear thermal expansion coefficient 3.7 10⁻⁶/K (rutile, along c).", "Measured: linear thermal expansion coefficient 4.32 10⁻⁶/K (tetragonal).", "Measured: linear thermal expansion coefficient 4 10⁻⁶/K (rutile, in the basal plane).", "Measured: linear thermal expansion coefficient 3.37 10⁻⁶/K (tetragonal, 298 to 773 K).", "Measured: linear thermal expansion coefficient 4 10⁻⁶/K (in the basal plane, 295 K).", "Measured: linear thermal expansion coefficient 3.9 10⁻⁶/K (cassiterite, along c, 313 K).", "Measured: volume 11.92 Å³/atom (diffraction).", "Measured: volume 11.91 Å³/atom (diffraction)."], "structure": {"cell": {"a": 4.76, "c": 3.201}, "sites": [["Sn", "2a", 0, 0, 0], ["O", "4f", 0.3059, 0.3059, 0]], "relaxed_in": "r²SCAN", "starting_structure": "a measured one from the Crystallography Open Database"}, "ground_state": {"method": "r²SCAN", "program": "dft", "energy_above_hull_meV_per_atom": 0, "magnetic_order": "none"}, "notes_on_the_results": {"notes": ["As a check, a set that samples the zone more coarsely (6 special wavevectors, in supercells of up to 24 atoms) gives a mean coefficient of 3.4 × 10⁻⁶/K and a mean Grüneisen parameter of 0.81. Along an axis the two sets' coefficients differ by up to 0.0 × 10⁻⁶/K. Both sets were chosen by the learned potentials PET-OMAD and PET-MAD, which give 4.3 and 4.5 × 10⁻⁶/K for the mean coefficient, on structures that the potentials relaxed and DFT didn't.", "In the coarser set of wavevectors, the Grüneisen parameters of the groups of modes differ by up to 0.06, and their mean frequencies by up to 2%.", "Modes with a negative Grüneisen parameter cancel 12% of what the rest adds to the mean coefficient. In the coarser set that share is 12%.", "In DFT the crystal passes our test of stability at the wavevectors that give these numbers, near the volume that zero-point motion gives it. It is stable throughout the zone in the learned potentials PET-OMAD, PET-MAD and PET-OMat, on structures that the potentials relaxed and DFT didn't.", "A separate calculation of its harmonic spectrum, by frozen waves, found no imaginary mode at its own wavevectors."]}, "run_times": {"this_property": ["The learned potential PET-OMAD, relaxation, and quasi-harmonic phonons in supercells (6-atom unit cell): 66 s on 4 vCPUs (AMD EPYC).", "The learned potential PET-MAD, relaxation, and quasi-harmonic phonons in supercells (6-atom unit cell): 90 s on 4 vCPUs (AMD EPYC).", "The learned potential PET-OMat, relaxation, and quasi-harmonic phonons in supercells (6-atom unit cell): 63 s on 4 vCPUs (Intel Xeon).", "r²SCAN single point, 60 runs: from 2 s (6 atoms, 300 k-points) to 37 s (12 atoms, 180 k-points) on 4 vCPUs, summing to 17 min.", "r²SCAN single point, 48 runs: from 10 s (24 atoms, 80 k-points) to 59 s (36 atoms, 72 k-points) on 16 vCPUs, summing to 19 min.", "Together these used 6.5 vCPU-hours."]}}